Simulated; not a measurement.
{"formula": "LaPrGeCl2", "space_group": "P3m1", "property": "relaxed structure and formation energy", "method": {"name": "r²SCAN+rVV10", "program": "our DFT code", "known_error": "On layered crystals in our tests, it missed measured formation enthalpies by 0.08 eV per atom and volumes by 1.9% on average. Its competing phases and elements may have used any of our builds. Put on one zero, their energies agreed within 0.13 meV per atom in nine of ten, but about one magnetic run in fifty ended in another state."}, "notes": ["A learned potential took the relaxation's first steps, and DFT finished it. No distortion of lower symmetry was looked for, except any that an order of spins or orbitals brings, so the crystal may be unstable against one.", "The hull is built from a list of measured and predicted phases of these elements, in the same method. Most of those were relaxed by a learned potential and then loosely by DFT, which in a few left the potential's cell as it was.", "A label such as Cl1 counts that element's sites, in the structure's order.", "Our list of phases has no other structure of this formula, so none was compared.", "Pr is calculated as trivalent, with its 4f electrons held in the core, so their moment and levels are left out. Its PAW file is pslibrary's, regenerated with an added f projector that was set by agreement with VASP.", "Holding 4f in the core leaves false steps in formation energy from one lanthanide to the next. The energy above the hull mostly cancels these steps. A frozen 4f shell overstates the lanthanides' contraction. In our r²SCAN tests against measured cells, insulators' volumes were typically 2% too large with Pr or Nd and 1 to 2% too small with Dy to Tm, against 0.5% too large with Y, La or Lu."], "caution": "Some of these results are doubtful; see the notes after them.", "structure": {"cell": {"a": 4.373, "c": 8.744}, "sites": [["La", "1a", 0, 0, 0], ["Pr", "1b", "1/3", "2/3", 0.388], ["Ge", "1c", "2/3", "1/3", 0.1955], ["Cl", "1a", 0, 0, 0.5589], ["Cl", "1b", "1/3", "2/3", 0.8287]], "relaxed_in": "r²SCAN+rVV10", "before_relaxation": {"source": "a calculated one from the Open Quantum Materials Database", "space_group": "P3m1", "cell": {"a": 4.327, "c": 9.899}, "sites": [["La", "1a", 0, 0, 0], ["Pr", "1b", "1/3", "2/3", 0.3466], ["Ge", "1c", "2/3", "1/3", 0.1745], ["Cl", "1a", 0, 0, 0.5033], ["Cl", "1b", "1/3", "2/3", 0.8425]]}}, "values": {"formation_energy_eV_per_atom": -1.975, "energy_above_hull_meV_per_atom": 18, "band_gap_eV": 0.43, "gap_is_direct": false, "least_direct_gap_eV": 0.65, "density_g_per_cm3": 4.85, "volume_Å3_per_atom": 28.96, "magnetic_order_without_4f_moments": "none", "dimensions_of_bonding": 2, "is_polar": true, "nearest_neighbours_Å": {"Pr–Cl": 2.93, "La–Cl": 2.94, "Pr–Ge": 3.03}, "neighbours": {"La": "3 Cl at 2.94 Å and 3 Ge at 3.05 Å [1 more Cl at 3.86 Å]", "Pr": "3 Cl at 2.93 Å and 3 Ge at 3.03 Å [1 more Cl at 3.85 Å]", "Ge": "3 Pr at 3.03 Å and 3 La at 3.05 Å", "Cl1": "3 Pr at 2.93 Å", "Cl2": "3 La at 2.94 Å"}, "lowest_mixture_of_other_formulas": [{"formula": "Pr3Ge2Cl", "space_group": "Immm", "share_of_atoms": 0.4, "formation_energy_eV_per_atom": -1.39, "structure_is_from": "Alexandria"}, {"formula": "La2GeCl2", "space_group": "P-3m1", "share_of_atoms": 0.333, "formation_energy_eV_per_atom": -2.016, "structure_is_by_analogy": true}, {"formula": "LaCl3", "space_group": "P6_3/m", "share_of_atoms": 0.267, "formation_energy_eV_per_atom": -2.871, "structure_is_from": "the Materials Project"}], "energy_above_that_mixture_meV_per_atom": 18}, "notes_on_the_results": {"notes": ["With a gap as narrow as this crystal's, r²SCAN+rVV10 can put the wrong valley lowest, as it does in Ge.", "The crystal's relaxation moved far from the starting structure.", "Through its 3 Cl, La shares corners with 6 La (La–Cl–La 96°). Through its 3 Cl, Pr shares corners with 6 Pr (Pr–Cl–Pr 96°). That count leaves out Ge.", "The strongest bonds, judged by their lengths, form layers, and the shortest contact between those is Cl–Cl at 3.46 Å.", "The formation energy is relative to double hcp La, double hcp Pr, diamond Ge and Cl₂ molecules.", "No moments survive from a start with parallel spins.", "The band gap is indirect, from Γ to M. The least direct gap lies at M.", "In r²SCAN+rVV10, a gap as narrow as this crystal's is often half the real one, or less."]}, "run_times": {"relaxation_and_ground_state": ["The learned potential PET-OMat, first guess at the structure, which DFT may not use (5 atoms): 11 s on 4 vCPUs (Intel Xeon).", "Our DFT code, r²SCAN+rVV10 single point, 2 runs (5 atoms): 14 s (576 k-points) and 25 s (81 k-points, spin-polarised) on 4 vCPUs (Intel Xeon).", "Our DFT code, r²SCAN+rVV10 relaxation, 2 runs (5 atoms): 24 s (144 k-points, 9 steps) and 27 s (196 k-points, 7 steps) on 4 vCPUs (Intel Xeon).", "Our DFT code, r²SCAN+rVV10 relaxation (5 atoms, 375 k-points, 7 steps): 15 s on 16 vCPUs (Intel Xeon).", "Our DFT code, r²SCAN+rVV10 single point with band energies, 2 runs (5 atoms, 196 k-points): 11 s (bands at 22 k-points) and 16 s (bands at 113 k-points) on 4 vCPUs (Intel Xeon).", "Together these used 13 vCPU-minutes."]}}